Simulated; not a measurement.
{"formula": "Ac2AlRhO6", "space_group": "Fm-3m", "property": "refractive index and optical absorption", "method": {"name": "r²SCAN by independent particles, moved to HSE06's gap, without excitons, local fields, phonons or spin–orbit coupling", "program": "dft", "known_error": "In our tests on 54 crystals with direct gaps over 1.2 eV, it missed the refractive index measured below the gap by 3% on average, while Abbe numbers were about a quarter too high, and absorption near the edge was often only half the measured."}, "notes": ["If this gap lies between the filled and the empty d levels of Rh, excitations within that shell can absorb light far below it.", "The onsets share the error of HSE06's gap. In our tests on 13 compounds of Ru, Rh or Os without moments, to which it gave under 2.3 eV, HSE06's gap was always wider than the measured one, by 0.35 eV on average.", "The remaining notes are on the crystal's structure and ground state.", "In our tests on compounds of Rh, Ir, Pd, Pt or Au with oxygen or a halogen, the gap in r²SCAN was typically 30 to 50% narrower than HSE06's, which may itself be too wide."], "structure": {"cell": {"a": 7.857}, "sites": [["Al", "4a", 0, 0, 0], ["Rh", "4b", 0.5, 0.5, 0.5], ["Ac", "8c", 0.25, 0.25, 0.25], ["O", "24e", 0.2413, 0, 0]], "relaxed_in": "r²SCAN", "starting_structure": "a calculated one from the Alexandria database"}, "values": {"refractive_index_at_long_wavelengths": 2.14, "electronic_permittivity": 4.59, "refractive_index_at_589_nm": 2.18, "abbe_number": 37, "onset_of_direct_absorption_at_1_per_μm_eV": 4.03, "onset_above_band_gap_eV": 0.92, "onset_of_direct_absorption_at_10_per_μm_eV": 5.76, "direct_absorption_at_589_nm_per_μm": 0, "efficiency_of_an_ideal_solar_cell_0.5_μm_thick_by_direct_absorption_percent": 0.3}, "ground_state": {"method": "r²SCAN", "program": "dft", "energy_above_hull_meV_per_atom": 8, "magnetic_order": "none"}, "notes_on_the_results": {"notes": ["Every transition is moved up by 1.50 eV, which makes the least direct gap 3.11 eV, as in HSE06. That is also its band gap.", "The transition across r²SCAN's least direct gap, at X, is forbidden or nearly so: its Kane energy 2|p|²/m is under 0.01 eV. The first transition at that point whose mean Kane energy is 1 eV or more lies 2.43 eV higher.", "Direct absorption that is under 1 per μm, but can still matter in a thick piece, begins at the least direct gap of 3.11 eV.", "Up to 10 eV, the mean ε₂, smoothed by 0.1 eV, has peaks of 0.58 at 4.6 eV, 4.6 at 6.3 eV, 4.6 at 7.8 eV and 6.7 at 9.5 eV.", "Sunlight (AM1.5G) offers 1.3 mA/cm² above the band gap of 3.11 eV, of which a film 500 nm thick on a mirror, with no reflection at its front, absorbs 0.1. With only the radiative loss of a perfect absorber with that gap, a film's efficiency would be 0.3%."]}, "run_times": {"this_property": ["HSE06 single point (10 atoms, 4×4×4 k-mesh): 9 s on 16 vCPUs (Intel Xeon).", "r²SCAN single point with independent-particle optics, 2 runs (10 atoms, 5×5×5 k-mesh): 11 s (1 k-point for the optics, 44 empty bands) and 77 s (57 empty bands, k·p interpolation between the k-points) on 4 vCPUs (Intel Xeon).", "Together these used 8.3 vCPU-minutes."]}}